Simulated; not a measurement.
{"formula": "BaY2Ga6", "space_group": "P6/mmm", "property": "orbital make-up of the electronic states", "method": {"name": "r²SCAN, with Löwdin's projections of the states", "program": "our DFT code", "known_error": "In our tests on 61 crystals, our DFT code and VASP agreed within 0.05 eV on a centre and 1 point on a share nine times in ten, but another choice of orbitals often changes a share by 10 to 60% of itself, and typically moves a centre by 0.1 eV, or by 0.3 for an early metal's d and 0.7 for a metal's p."}, "notes": ["Our DFT code projects the states on free atoms' orbitals, made orthogonal by Löwdin's method, and our own script averages over energy, so counts and shares are approximate.", "A shell's centre is the mean energy of the middle 80% of its filled states, over all its element's atoms, and its marks are the means around their 10% and 90% points. Its count includes its share of the bonds, so a formally empty shell has one too.", "Energies are from the Fermi level, and states are counted down to −17 eV. A shell may have gaps between its marks, so its centre is a mean and needn't be a level. Weight in a distant band can pull a mark far out, and the centre too.", "Densities of states are of both spins, and are converged to about 5%, except beside narrow peaks and in dips. Those at the Fermi level are averaged over about 0.1 eV, so beside a steep edge they take in its tail.", "The rest of the states lies in shells that aren't named, such as most elements' outer s, or in no orbital, as between the atoms. Most metals' empty p shells aren't projected on, so their neighbours' counts and shares take in part of that weight.", "The empty d shell of Ba is projected on for the shares, and not for the counts.", "The d shells of Ba and Y are wide enough to take in part of the neighbours' states, so their weight in the filled states and at the Fermi level can be too high.", "These states are calculated without spin–orbit coupling, which would split Ba 5p."], "values": {"filled_shells": {"Ba 5p": {"electrons_per_atom": 5.9, "centre_eV": -13.08, "lower_mark_eV": -13.3, "upper_mark_eV": -10.9}, "Y 4d": {"electrons_per_atom": 1.8, "centre_eV": -1.81, "lower_mark_eV": -6.7, "upper_mark_eV": -0.2}, "Ga 4s": {"electrons_per_atom": 1.0, "centre_eV": -6.79, "lower_mark_eV": -9.1, "upper_mark_eV": -3.2}, "Ga 4p": {"electrons_per_atom": 2.5, "centre_eV": -2.57, "lower_mark_eV": -7.4, "upper_mark_eV": -0.6}}, "states_at_the_fermi_level_per_eV_per_atom": 0.47, "mean_states_per_eV_per_atom_in_ranges_from_the_fermi_level": {"−1.5 to 0 eV": 0.61, "−0.3 to 0 eV": 0.45, "0 to 0.3 eV": 0.42, "0 to 1.5 eV": 0.3}, "shares_at_the_fermi_level_percent": {"Y 4d": 42, "Ga 4p": 37, "Ba 5d": 16, "Ga 4s": 2, "the rest": 3}, "states_at_the_fermi_level_per_eV_per_atom_of_its_element": {"Ba 5d": 0.66, "Y 4d": 0.89, "Ga 4s": 0.015, "Ga 4p": 0.26}}, "structure": {"cell": {"a": 7.4, "c": 4.423}, "sites": [["Ba", "1a", 0, 0, 0], ["Y", "2c", "1/3", "2/3", 0], ["Ga", "6k", 0.3388, 0, 0.5]], "relaxed_in": "r²SCAN", "starting_structure": "a calculated one from the Alexandria database"}, "ground_state": {"method": "r²SCAN", "program": "our DFT code", "energy_above_hull_meV_per_atom": 81, "magnetic_order": "none"}, "notes_on_the_results": {"notes": ["Within 1.5 eV of the Fermi level the density of states, per eV and atom and averaged over about 0.1 eV, is highest (0.96) at −0.85 eV. It stays above half of that from −2.12 to −0.53 eV, which reaches beyond those 1.5 eV. Within 1.5 eV of the Fermi level it is lowest (0.14) at +1.30 eV."]}, "run_times": {"this_property": ["Our DFT code, r²SCAN single point with density of states, 2 runs (9 atoms, 288 k-points, 1,500-point k-mesh for the density of states): 18 to 20 s each on 16 vCPUs (Intel Xeon).", "Of these, the runs added for the analysis of the shells (methods run: r²SCAN) used 5.3 vCPU-minutes.", "Of these, the runs added for the analysis of the Fermi level (methods run: r²SCAN) used 4.8 vCPU-minutes.", "A calculation may also rest on runs that weren't added for it."]}}